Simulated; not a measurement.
{"material": "Al0.75Sc0.25N with Zr on 6.25% of the cation sites and compensating vacancies on 2.08% of the cation sites, as a (0001) film at -3% biaxial strain", "wanted": "its permittivity, stiffness and piezoelectric constants", "series": ["Al0.75Sc0.25N with 3 X on cation sites and 1 cation vacancy, in a cell of 48 formula units, as a film at -3% strain: the element X changes", "Al0.75Sc0.25N with 3 Zr on cation sites and 1 cation vacancy, in a cell of 48 formula units, as a film: the strain changes"], "method": "Plane-wave PAW DFT in our DFT code, at 0 K, in a neutral periodic cell of 48 formula units, Al32Sc12Zr3N48, with a smooth cutoff centred at 570 eV (510 in HSE06). Structures were searched with the learned potential PET-MAD, and relaxed on the forces of r²SCAN+rVV10. The cations are in one fixed quasi-random arrangement. Vacancies and guest anions are on the lowest sites that a search of the stress-free phase found. The film is a bulk cell with no surfaces, whose plane is held at this strain from the same composition's stress-free wurtzite phase (positive is tensile). Its height is free. Values in r²SCAN, PBEsol and LDA are each relaxed again in that functional, on its own lattice. Gaps are between the last filled and the first empty level on four k-points that include Γ, after a search for lower electronic states, and HSE06's are on the r²SCAN+rVV10 structures. Optical permittivities and Born charges are by perturbation theory, on k-points that our DFT code refines. The ions' harmonic response, the stiffness and the Berry phases are by finite differences on the k-point (¼, ¼, ¼).", "definitions": "Permittivities are relative and at fixed strain, stiffnesses are at fixed field, and piezoelectric constants are the proper ones. All are those of one domain, with no part from moving walls, hopping defects or a change of phase. Axis 3 is c, from a cation to the anion that it bonds along c, and the tensors are averaged about it. d33f = e33/C33 and e31f = e31 − e33·C13/C33 are a clamped film's, kt² = e33²/(e33² + ε₀·ε33·C33), and the sound speed is the longitudinal one at open circuit. Stiffnesses are the slopes of the stress in the strained state, and C13 is that of σ3. The effective polar frequency is that at which one vibration with all the Born charges' strength would give the ions' part of the permittivity. The shifts are means along axis 3, for a field or a strain along it, and linearity is tested only there. Coordinations are Hoppe's effective ones.", "known_errors": ["Mean errors of r²SCAN+rVV10 against measurements at room temperature, with marks that were set beforehand: undoped wurtzites' stiffness, 5% on 15 values (mark 10%); undoped wurtzites' piezoelectric constants, 17% on 6 values (mark 20%); undoped wurtzites' static permittivity, 8% on 5 values (mark 15%); AlScN's stiffness, 5% on 14 values (mark 10%) and 8% on 6 changes with doping (mark 50%); AlScN's piezoelectric constants e, 10% on 11 values (mark 20%) and 22% on 2 changes with doping (mark 50%); AlScN's piezoelectric constants d, 13% on 7 values (mark 30%); d33 in wurtzite alloys other than AlScN, 57% on 4 values (mark 30%), which misses; their gain in d33, 37% on 6 changes with doping (mark 50%); AlN alloys' coupling, 36% on 7 values (mark 30%) and 65% on 2 changes with doping (mark 50%), which misses; AlN alloys' sound speed, 6% on 5 values (mark 7%) and 20% on 3 changes with doping (mark 50%); AlN alloys' static permittivity, 19% on 8 values (mark 20%); wurtzites' optical permittivity, 12% on 11 values (mark 10%) and 37% on 5 changes with doping (mark 50%), which misses.", "For AlN and its alloys alone, the sizes were off by these amounts: static permittivity −35 to +15% (9 values); constants e −13 to +24% (14 values); constants d −22 to +28% (9 values); coupling −4 to +94% (7 values); stiffness −16 to +14% (19 values); optical permittivity −6 to −3% (3 values).", "Most alloys' measured values are films' or resonators', and laboratories differ by up to about half, so that error may not all be the method's. Strained films, GaN's piezoelectric constants and hosts other than AlN, GaN and ZnO weren't checked against measurements.", "Against denser k-meshes, in three alloys, the semilocal permittivities, stiffnesses and e33 moved by 0.2% at most, and the shears' e by under 2%.", "In 8 polar cells VASP, along our DFT code's patterns of shifts, differed on average by 12.6% in the ions' part of ε33, 1.2% in e33 and 0.3% in C33.", "In 12 nitride alloys, the standard deviation between two or three quasi-random arrangements was 0 to 8% in e33, 1 to 12% in d33f and 0 to 5% in ε33."], "phases": {"wurtzite": {"static_permittivity_33": {"r²SCAN+rVV10": 13.16, "r²SCAN": 13.2, "PBEsol": 14.03, "LDA": 13.78}, "static_permittivity_11": {"r²SCAN+rVV10": 9.45, "r²SCAN": 9.46, "PBEsol": 10.04, "LDA": 9.87}, "optical_permittivity_33": {"r²SCAN+rVV10": 5.28, "r²SCAN": 5.25, "PBEsol": 5.79, "LDA": 5.74}, "optical_permittivity_11": {"r²SCAN+rVV10": 5.03, "r²SCAN": 5.01, "PBEsol": 5.48, "LDA": 5.44}, "e33_C_per_m2": {"r²SCAN+rVV10": 1.86, "r²SCAN": 1.75, "PBEsol": 1.97, "LDA": 2.14}, "e31_C_per_m2": {"r²SCAN+rVV10": -0.77, "r²SCAN": -0.75, "PBEsol": -0.77, "LDA": -0.8}, "e15_C_per_m2": {"r²SCAN+rVV10": -0.46, "r²SCAN": -0.44, "PBEsol": -0.46, "LDA": -0.47}, "d33f_pm_per_V": {"r²SCAN+rVV10": 6.94, "r²SCAN": 6.46, "PBEsol": 8.08, "LDA": 8.59}, "e31f_C_per_m2": {"r²SCAN+rVV10": -1.7, "r²SCAN": -1.59, "PBEsol": -1.83, "LDA": -2.0}, "thickness_coupling_kt2_percent": {"r²SCAN+rVV10": 10.0, "r²SCAN": 8.8, "PBEsol": 11.4, "LDA": 13.1}, "C33_GPa": {"r²SCAN+rVV10": 269, "r²SCAN": 271, "PBEsol": 244, "LDA": 249}, "C11_GPa": {"r²SCAN+rVV10": 326, "r²SCAN": 327, "PBEsol": 306, "LDA": 318}, "C12_GPa": {"r²SCAN+rVV10": 178, "r²SCAN": 175, "PBEsol": 170, "LDA": 181}, "C13_GPa": {"r²SCAN+rVV10": 134, "r²SCAN": 131, "PBEsol": 131, "LDA": 139}, "C44_GPa": {"r²SCAN+rVV10": 83, "r²SCAN": 84, "PBEsol": 77, "LDA": 80}, "sound_speed_along_c_km_per_s": {"r²SCAN+rVV10": 9.05, "r²SCAN": 9.05, "PBEsol": 8.7, "LDA": 8.78}, "gap_eV": {"r²SCAN+rVV10": 2.63, "r²SCAN": 2.63, "PBEsol": 2.3, "LDA": 2.31, "HSE06": 3.43}, "lattice_constants_A": {"r²SCAN+rVV10": [3.177, 5.098], "r²SCAN": [3.18, 5.11], "PBEsol": [3.185, 5.09], "LDA": [3.162, 5.041]}, "what_explains_them_in_r²SCAN+rVV10": {"c_over_a": 1.604, "mean_u": 0.3888, "least_and_most_buckling_of_a_column_A": [0.08, 0.69], "volume_per_cation_site_A3": 22.29, "density_g_per_cm3": 3.646, "by_element": {"Al": {"coordination": 4.0, "bond_A": 1.881, "bader_charge_e": 2.5, "born_charge_11_33_e": [2.63, 2.72], "shift_against_N_pm_per_MV_per_cm": 0.23, "shift_against_N_pm_per_percent_of_strain": 0.68}, "Sc": {"coordination": 3.9, "bond_A": 2.056, "bader_charge_e": 1.87, "born_charge_11_33_e": [3.06, 3.27], "shift_against_N_pm_per_MV_per_cm": 0.43, "shift_against_N_pm_per_percent_of_strain": 2.42}, "Zr": {"coordination": 4.4, "bond_A": 2.084, "bader_charge_e": 2.31, "born_charge_11_33_e": [3.93, 4.61], "shift_against_N_pm_per_MV_per_cm": 0.59, "shift_against_N_pm_per_percent_of_strain": 1.22}, "N": {"coordination": 3.7, "bond_A": 1.919, "bader_charge_e": -2.28, "born_charge_11_33_e": [-2.76, -2.92]}}, "mean_stress_in_the_plane_GPa": -10.2, "vacancies'_and_guest_anions'_sites": [{"what": "cation vacancy", "bonded_sites": ["N", "N", "N", "N"], "nearest_dopant_A": 3.1}], "effective_polar_frequency_11_33_per_cm": [629, 495], "ions'_part_of_the_permittivity_33": {"linear": 7.88, "between fields of ±1 MV/cm": 7.87}, "with_the_ions_clamped": {"e33_C_per_m2": -0.62, "C33_GPa": 420}, "ions'_part_of_e33_C_per_m2": {"linear": 2.48, "between strains of ±0.5%": 2.49}}}}, "changes": {"from": "Al0.75Sc0.25N with Zr on 6.25% of the cation sites and compensating vacancies on 2.08% of the cation sites, as a (0001) film at 0% biaxial strain", "the wurtzite phase's static permittivity along c": {"r²SCAN+rVV10": -1.94, "r²SCAN": -1.99, "PBEsol": -2.29, "LDA": -2.17, "methods_agree_on_the_sign": "yes"}, "the wurtzite phase's e33, in C/m²": {"r²SCAN+rVV10": -0.83, "r²SCAN": -0.9, "PBEsol": -0.94, "LDA": -0.87, "methods_agree_on_the_sign": "yes"}, "the wurtzite phase's d33 with its plane clamped, in pm/V": {"r²SCAN+rVV10": -5.31, "r²SCAN": -5.61, "PBEsol": -7.0, "LDA": -6.4, "methods_agree_on_the_sign": "yes"}, "the wurtzite phase's thickness coupling kt², in %": {"r²SCAN+rVV10": -9.8, "r²SCAN": -10.4, "PBEsol": -11.9, "LDA": -11.1, "methods_agree_on_the_sign": "yes"}, "the wurtzite phase's C33, in GPa": {"r²SCAN+rVV10": 49, "r²SCAN": 52, "PBEsol": 51, "LDA": 48, "methods_agree_on_the_sign": "yes"}}, "r²SCAN+rVV10_structure_of_the_wurtzite_phase": {"cell_A": [[9.532, 0.0, 0.0], [0.0, 11.007, 0.0], [0.0, 0.0, 10.196]], "fractional_positions": {"Al": "0.0007 0.0041 0.0025; 0.1616 0.2512 0.0026; 0.9994 0.1640 0.2515; 0.1634 0.4074 0.2480; 0.9970 0.9993 0.5033; 0.1539 0.2540 0.5004; 0.9980 0.1618 0.7555; 0.1638 0.4169 0.7559; 0.0000 0.4911 0.9982; 0.1583 0.9235 0.2586; 0.0075 0.4992 0.5053; 0.1615 0.7535 0.5129; 0.9932 0.6699 0.7527; 0.1623 0.9208 0.7502; 0.3293 0.1728 0.2654; 0.5000 0.4084 0.2600; 0.5090 0.2470 0.4958; 0.3305 0.4958 0.0070; 0.4975 0.7579 0.9997; 0.5051 0.9237 0.2610; 0.5133 0.7532 0.5028; 0.5008 0.9162 0.7456; 0.8391 0.2446 0.0035; 0.6670 0.1617 0.2572; 0.6732 0.9971 0.5049; 0.8374 0.2333 0.5038; 0.6711 0.1553 0.7501; 0.8373 0.7588 0.9974; 0.8338 0.9253 0.2580; 0.8301 0.7523 0.5061; 0.6734 0.6855 0.7535; 0.8416 0.9184 0.7482", "Sc": "0.1610 0.7503 0.9845; 0.3278 0.0026 0.0118; 0.5002 0.2496 0.0037; 0.3306 0.9950 0.4860; 0.3271 0.1669 0.7355; 0.5032 0.4154 0.7285; 0.3361 0.6728 0.2473; 0.3357 0.4971 0.4853; 0.3383 0.6667 0.7434; 0.6717 0.9935 0.9964; 0.8206 0.4094 0.2786; 0.6623 0.6711 0.2492", "Zr": "0.9987 0.6684 0.2512; 0.8366 0.4121 0.7081; 0.6731 0.5052 0.9732", "N": "0.9988 0.0025 0.1905; 0.1642 0.2451 0.1912; 0.0017 0.1592 0.4376; 0.1515 0.4113 0.4299; 0.0028 0.0022 0.6892; 0.1415 0.2599 0.6872; 0.0016 0.1657 0.9435; 0.1666 0.4167 0.9443; 0.0014 0.4911 0.1857; 0.1636 0.7662 0.1872; 0.0001 0.6651 0.4546; 0.1447 0.9074 0.4404; 0.0167 0.5130 0.6914; 0.1526 0.7573 0.7026; 0.9800 0.6535 0.9413; 0.1561 0.9266 0.9339; 0.3303 0.0046 0.2263; 0.4993 0.2421 0.2081; 0.3268 0.1806 0.4535; 0.5060 0.4042 0.4407; 0.3311 0.9857 0.6906; 0.5178 0.2361 0.6823; 0.3201 0.1734 0.9394; 0.4867 0.4205 0.9361; 0.3312 0.4863 0.1967; 0.4969 0.7725 0.1817; 0.3336 0.6871 0.4552; 0.5175 0.9153 0.4431; 0.3190 0.4917 0.6865; 0.5152 0.7571 0.6873; 0.3450 0.6587 0.9533; 0.4917 0.9129 0.9297; 0.6678 0.0013 0.2009; 0.8317 0.2383 0.1922; 0.6720 0.1595 0.4423; 0.8513 0.4012 0.4859; 0.6708 0.9930 0.6951; 0.8331 0.2230 0.6881; 0.6793 0.1690 0.9344; 0.8509 0.4009 0.9348; 0.6543 0.4908 0.1829; 0.8371 0.7682 0.1823; 0.6732 0.6822 0.4406; 0.8369 0.9177 0.4448; 0.6743 0.5201 0.7487; 0.8380 0.7559 0.6922; 0.6679 0.6944 0.9449; 0.8534 0.9145 0.9329"}}, "run_times": ["one phase's search with PET-MAD, and its r²SCAN+rVV10 relaxations in our DFT code, 2 runs (95 atoms): 313 to 456 s each on 8 vCPUs (AMD EPYC).", "one phase's r²SCAN+rVV10 relaxations in our DFT code as a clamped film, with starts and steps from PET-MAD (95 atoms): 133 s on 8 vCPUs (Intel Xeon).", "r²SCAN+rVV10 relaxations and responses to fields and strains, for 1 phase, in our DFT code (95 atoms): 667 s on 16 vCPUs (AMD EPYC).", "the phases relaxed again in r²SCAN, in our DFT code, with steps from PET-MAD (95 atoms): 123 s on 8 vCPUs (Intel Xeon).", "r²SCAN relaxations and responses to fields and strains, for 1 phase, in our DFT code (95 atoms): 687 s on 16 vCPUs (Intel Xeon).", "the phases relaxed again in PBEsol, in our DFT code, with steps from PET-MAD (95 atoms): 121 s on 8 vCPUs (Intel Xeon).", "PBEsol relaxations and responses to fields and strains, for 1 phase, in our DFT code (95 atoms): 811 s on 16 vCPUs (Intel Xeon).", "the phases relaxed again in LDA, in our DFT code, with steps from PET-MAD (95 atoms): 72 s on 8 vCPUs (Intel Xeon).", "LDA relaxations and responses to fields and strains, for 1 phase, in our DFT code (95 atoms): 994 s on 16 vCPUs (Intel Xeon).", "HSE06 single points in our DFT code, with a search for lower electronic states (95 atoms): 216 s on 16 vCPUs (Intel Xeon)."]}